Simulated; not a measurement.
{"material": "amorphous SiO₂/largely crystalline HfO₂ with an oxide layer of U, at 3.6×10¹⁴ cations/cm²", "family": "thinner and thicker dipole layers between amorphous silica and largely crystalline hafnia", "design": {"dopant": "U", "codopant": null, "share": 50, "cations": 4}, "added_cations_1e14_per_cm2": {"U": 3.63}, "method": "Learned potentials made this structure. NEP89 quenched the two films, and PET-MAD relaxed them, and then, with every mass set to 25 u, melted the middle of the stack at 5000 K, held it at 3200 K for 4.5 ps, cooled it to 1400 K in 9 ps and then to 100 K, and relaxed it. r²SCAN at 500 eV (PAW, Γ point, dipole correction) then relaxed it for up to 12 steps, towards 0.12 eV/Å. Atoms tagged 0 stayed where the potentials put them, and those tagged 2 moved as one body. The undoped stacks' and crystalline oxides' values were calculated beforehand in the DFT code, with the same PAW files. A threshold shift is the vacuum step of a blank, which is the same stack with a layer of HfO₂, less this stack's. The blank's layer has as many cations as this one. What HSE06 adds to the blank is taken from a blank with eight. No cell was tested for whether bonds still join the silica to the hafnia.", "check_against_measurements": "At this dose the method failed its check. With La, Al and Y, mean shifts from the blank were 0.165 V off, where predicting no shift gives 0.166, though the three came out in the measured order. From the stack with no layer, which wasn't the check's zero, they were 0.05 V off. The measured values were interpolated or scaled from other doses, and the other elements and quantities are unchecked at this one. No measured shift was compared for U.", "limits": "There is no silicon channel, gate metal or fixed charge, and the layer was put at the interface by hand. The potentials have no explicit long-range electrostatics. PET-MAD's energies favour large dipoles more than r²SCAN's do, so it probably exaggerates differences between layers. The slab's free faces can set its gap. The melt's height is fixed by an assumed volume for each oxide, which the added thickness mostly repeats.", "note": "This is one small glass. Its step scatters from glass to glass by 0.6 to 1.2 V, depending on the layer, so only the mean of many is a prediction. A state's shares are as the DFT code divides it among the atoms, and another division would give other shares.", "zero_of_the_shifts": "The blank only adds HfO₂ to HfO₂, which should shift nothing, yet its vacuum step lies 0.21 ± 0.05 V from that of the stack with no layer, for an unknown cause. So the zero of these shifts is unsure by about that much, and those from the blank were mostly more negative than the measured ones.", "threshold_shift_of_all_cells_V": {"mean": -0.295, "standard_error": 0.068, "cells": 122, "mean_from_the_stack_with_no_layer": -0.094}, "r2SCAN": {"vacuum_step_hafnia_less_silica_eV": -0.713, "slab_gap_eV": 1.265, "highest_filled_state_shares": {"Si": 0.0, "O": 0.96, "Hf": 0.04, "U": 0.0}, "lowest_empty_state_shares": {"Si": 0.0, "O": 0.09, "Hf": 0.0, "U": 0.91}, "threshold_shift_V": -1.094, "largest_force_left_eV_per_angstrom": 0.104, "dopants": {"U": {"effective_coordination_number": 4.24, "oxygen_bond_angstrom": 1.989, "share_of_its_oxygens_on_Si": 0.06, "share_of_its_oxygens_on_Hf": 0.82}}, "Si_O_Si_bridges": 46, "oxygens_on_one_Si": 4, "O_O_bonds": 0}, "structure_from_the_learned_potentials": {"cell_angstrom": [10.5, 10.5, 28.0], "elements": "Si O O Si O O Si O O O O O O O O O O O Si Si O Si O O O O Si Si O O Si O O Si Si O Si O Si Si O O O O Si Si O O O O O O O Si Si O O O Si Si Si O O Si O O O Si O O O Si O Hf Hf O Hf O O O Hf O O Hf O O O O O O Hf Hf Hf O O O O Hf O Hf Hf O O Hf Hf O O Hf O Hf Hf O Hf O Hf O Hf O O O O O Hf O O Hf O O O Hf O O O O O O O O O O O Hf O Hf O O O U O U O O U O O O O O U O", "tags": "1101100101110010011011110110010001000101000001111001001000110110100010101112221221122122211212112222111212211222211211112211221211212112212211121111111111111111", "positions_angstrom": [[4.371, 10.002, 11.253], [3.232, 6.616, 9.557], [6.627, 9.704, 5.155], [10.01, 0.93, 10.853], [7.339, 1.003, 15.568], [6.718, 4.893, 7.349], [4.509, 2.993, 8.062], [5.899, 2.888, 8.877], [7.6, 8.615, 7.447], [0.713, 7.225, 15.408], [5.351, 6.075, 11.469], [9.104, 7.839, 9.359], [5.556, 5.339, 5.012], [1.045, 4.351, 5.673], [4.197, 9.855, 9.641], [8.348, 3.036, 8.012], [1.243, 9.675, 5.286], [7.293, 4.746, 9.966], [1.828, 6.341, 10.385], [0.204, 8.68, 6.063], [4.236, 8.489, 11.813], [7.331, 10.119, 11.419], [3.254, 0.496, 11.814], [0.987, 7.688, 10.064], [4.457, 6.346, 7.132], [8.52, 0.727, 11.5], [4.087, 6.908, 12.116], [7.862, 9.688, 6.232], [9.864, 2.401, 5.976], [1.091, 4.912, 10.025], [4.021, 10.445, 8.172], [7.293, 3.114, 5.564], [2.915, 6.08, 5.039], [0.962, 3.288, 9.667], [3.371, 5.82, 8.194], [4.822, 3.277, 6.483], [7.117, 3.914, 8.593], [10.334, 10.156, 9.877], [1.555, 5.878, 5.928], [6.781, 6.127, 10.663], [3.652, 4.265, 8.612], [3.831, 10.454, 5.051], [1.917, 5.953, 7.51], [3.85, 1.557, 8.261], [6.113, 4.17, 6.01], [2.113, 1.635, 11.932], [7.309, 9.638, 9.877], [7.523, 4.2, 19.148], [5.818, 0.129, 11.676], [1.891, 1.73, 5.904], [5.171, 9.845, 7.19], [7.573, 8.922, 12.522], [8.015, 0.734, 6.721], [0.844, 2.901, 6.409], [8.48, 7.572, 12.83], [9.223, 9.119, 5.554], [2.683, 10.059, 7.336], [0.941, 3.118, 8.022], [10.483, 8.667, 9.241], [7.606, 8.318, 9.008], [2.395, 0.167, 5.85], [2.532, 6.376, 11.865], [8.286, 6.481, 14.072], [8.362, 2.306, 6.542], [4.177, 5.764, 17.566], [4.749, 7.971, 5.133], [0.517, 7.113, 5.671], [4.431, 6.442, 5.517], [6.555, 7.181, 9.444], [0.293, 8.938, 7.67], [10.14, 2.41, 10.144], [5.069, 9.499, 5.591], [5.547, 2.622, 13.502], [7.119, 2.196, 18.99], [9.317, 9.369, 18.522], [3.706, 9.189, 21.169], [4.824, 7.441, 21.457], [6.189, 0.438, 22.93], [10.233, 9.495, 16.837], [3.705, 5.694, 21.169], [4.822, 0.44, 21.455], [9.333, 5.494, 16.547], [5.889, 2.384, 17.299], [7.487, 9.183, 22.558], [3.706, 2.192, 21.167], [9.56, 7.413, 19.178], [8.957, 5.687, 21.169], [6.233, 2.184, 20.971], [8.631, 0.434, 22.98], [7.542, 8.849, 17.553], [7.436, 5.638, 15.681], [2.239, 9.188, 22.562], [9.041, 5.522, 18.525], [3.382, 3.942, 22.981], [4.934, 3.711, 19.33], [2.819, 0.383, 17.787], [8.631, 3.932, 22.979], [4.821, 3.942, 21.455], [8.636, 7.436, 22.986], [7.484, 2.183, 22.556], [10.459, 9.517, 14.867], [10.466, 3.687, 14.776], [3.274, 8.098, 16.092], [2.236, 2.19, 22.557], [3.837, 2.029, 18.236], [0.94, 3.94, 22.931], [8.958, 9.183, 21.168], [3.325, 10.136, 16.052], [5.097, 0.671, 19.326], [10.075, 7.435, 21.461], [10.071, 3.935, 21.456], [0.987, 9.178, 20.978], [7.486, 5.684, 22.558], [0.656, 2.136, 16.619], [6.074, 9.372, 18.889], [3.388, 7.442, 22.988], [0.429, 2.252, 18.65], [5.004, 10.484, 14.799], [6.061, 7.328, 15.567], [2.32, 4.904, 15.178], [6.235, 9.182, 20.974], [6.194, 7.436, 22.931], [9.229, 2.253, 15.745], [7.68, 0.202, 19.163], [6.19, 3.938, 22.929], [2.236, 5.69, 22.561], [1.816, 10.194, 14.827], [0.983, 2.184, 20.973], [10.184, 4.028, 19.279], [1.847, 2.968, 15.14], [6.234, 5.685, 20.973], [9.768, 0.798, 14.555], [0.984, 5.684, 20.975], [5.48, 4.75, 15.466], [10.334, 0.432, 19.339], [3.382, 0.441, 22.98], [8.956, 2.183, 21.165], [3.62, 2.168, 16.046], [0.945, 7.435, 22.936], [0.94, 0.44, 22.931], [5.186, 9.688, 17.109], [5.749, 5.526, 18.913], [5.29, 7.501, 19.342], [10.072, 0.434, 21.456], [10.475, 5.176, 12.676], [10.019, 8.026, 13.15], [0.662, 0.89, 11.987], [0.239, 5.879, 14.278], [8.82, 2.212, 17.767], [5.765, 2.49, 15.268], [7.72, 3.617, 15.294], [2.301, 2.47, 13.293], [4.048, 6.314, 15.708], [8.341, 8.953, 15.001], [2.139, 2.564, 10.561], [4.149, 6.708, 13.724], [7.168, 6.098, 17.649], [2.253, 3.008, 18.603], [6.626, 9.439, 15.608], [8.007, 6.612, 11.597]]}, "structure_after_r2SCAN": {"cell_angstrom": [10.5, 10.5, 28.0], "elements": "Si O O Si O O Si O O O O O O O O O O O Si Si O Si O O O O Si Si O O Si O O Si Si O Si O Si Si O O O O Si Si O O O O O O O Si Si O O O Si Si Si O O Si O O O Si O O O Si O Hf Hf O Hf O O O Hf O O Hf O O O O O O Hf Hf Hf O O O O Hf O Hf Hf O O Hf Hf O O Hf O Hf Hf O Hf O Hf O Hf O O O O O Hf O O Hf O O O Hf O O O O O O O O O O O Hf O Hf O O O U O U O O U O O O O O U O", "tags": "1101100101110010011011110110010001000101000001111001001000110110100010101112221221122122211212112222111212211222211211112211221211212112212211121111111111111111", "positions_angstrom": [[4.337, 10.049, 11.252], [3.221, 6.64, 9.54], [6.627, 9.704, 5.155], [9.986, 0.982, 10.834], [7.299, 1.086, 15.669], [6.718, 4.893, 7.349], [4.509, 2.993, 8.062], [5.9, 2.891, 8.876], [7.6, 8.615, 7.447], [0.582, 7.47, 15.448], [5.334, 6.099, 11.424], [9.087, 7.918, 9.41], [5.556, 5.339, 5.012], [1.045, 4.351, 5.673], [4.163, 9.864, 9.647], [8.348, 3.036, 8.012], [1.243, 9.675, 5.286], [7.292, 4.761, 9.958], [1.812, 6.376, 10.37], [0.204, 8.68, 6.063], [4.229, 8.536, 11.833], [7.284, 10.178, 11.368], [3.209, 0.529, 11.826], [0.984, 7.732, 10.059], [4.457, 6.346, 7.132], [8.487, 0.767, 11.449], [4.082, 6.942, 12.063], [7.862, 9.688, 6.232], [9.864, 2.401, 5.976], [1.074, 4.947, 10.01], [4.021, 10.445, 8.172], [7.293, 3.114, 5.564], [2.915, 6.08, 5.039], [0.947, 3.32, 9.661], [3.371, 5.82, 8.194], [4.822, 3.277, 6.483], [7.117, 3.914, 8.593], [10.343, 10.22, 9.85], [1.555, 5.878, 5.928], [6.778, 6.144, 10.646], [3.652, 4.265, 8.612], [3.831, 10.454, 5.051], [1.917, 5.953, 7.51], [3.85, 1.557, 8.261], [6.113, 4.17, 6.01], [2.075, 1.678, 11.935], [7.238, 9.697, 9.827], [7.451, 4.438, 19.137], [5.778, 0.197, 11.657], [1.891, 1.73, 5.904], [5.171, 9.845, 7.19], [7.516, 8.97, 12.452], [8.015, 0.734, 6.721], [0.844, 2.901, 6.409], [8.432, 7.643, 12.8], [9.223, 9.119, 5.554], [2.683, 10.059, 7.336], [0.941, 3.118, 8.022], [10.478, 8.715, 9.246], [7.589, 8.357, 9.011], [2.395, 0.167, 5.85], [2.53, 6.424, 11.838], [8.21, 6.596, 14.072], [8.362, 2.306, 6.542], [4.101, 6.024, 17.524], [4.749, 7.971, 5.133], [0.517, 7.113, 5.671], [4.431, 6.442, 5.517], [6.56, 7.199, 9.431], [0.293, 8.938, 7.67], [10.114, 2.466, 10.14], [5.069, 9.499, 5.591], [5.571, 2.777, 13.498], [7.05, 2.433, 18.995], [9.252, 9.606, 18.552], [3.652, 9.437, 21.161], [4.769, 7.689, 21.45], [6.134, 0.686, 22.922], [10.105, 9.739, 16.833], [3.65, 5.942, 21.161], [4.767, 0.688, 21.447], [9.267, 5.655, 16.511], [5.806, 2.524, 17.288], [7.433, 9.431, 22.55], [3.652, 2.44, 21.159], [9.489, 7.64, 19.162], [8.902, 5.935, 21.162], [6.178, 2.432, 20.964], [8.577, 0.682, 22.972], [7.464, 9.055, 17.566], [7.353, 5.755, 15.676], [2.184, 9.436, 22.554], [8.976, 5.754, 18.516], [3.328, 4.189, 22.974], [4.874, 3.938, 19.284], [2.806, 0.566, 17.762], [8.577, 4.18, 22.971], [4.767, 4.19, 21.447], [8.582, 7.683, 22.978], [7.429, 2.431, 22.548], [10.384, 9.667, 14.876], [10.371, 3.845, 14.759], [3.269, 8.283, 15.885], [2.181, 2.438, 22.549], [3.763, 2.26, 18.216], [0.885, 4.188, 22.923], [8.904, 9.431, 21.161], [3.264, 10.342, 16.022], [5.021, 0.89, 19.306], [10.021, 7.683, 21.453], [10.017, 4.183, 21.448], [0.932, 9.426, 20.97], [7.432, 5.932, 22.55], [0.591, 2.32, 16.604], [5.985, 9.606, 18.909], [3.333, 7.69, 22.98], [0.343, 2.494, 18.65], [4.962, 10.825, 14.868], [6.002, 7.468, 15.518], [2.195, 5.08, 15.141], [6.18, 9.429, 20.966], [6.14, 7.683, 22.924], [9.173, 2.398, 15.754], [7.603, 0.431, 19.13], [6.135, 4.186, 22.922], [2.181, 5.938, 22.553], [1.724, 10.372, 14.842], [0.928, 2.432, 20.966], [10.114, 4.28, 19.263], [1.772, 3.116, 15.104], [6.18, 5.933, 20.965], [9.689, 0.95, 14.544], [0.93, 5.932, 20.968], [5.398, 4.879, 15.493], [10.266, 0.676, 19.329], [3.328, 0.689, 22.972], [8.901, 2.43, 21.158], [3.52, 2.396, 16.044], [0.89, 7.682, 22.929], [0.886, 0.688, 22.923], [5.105, 9.744, 17.069], [5.683, 5.761, 18.91], [5.233, 7.73, 19.333], [10.018, 0.682, 21.448], [10.514, 5.381, 12.724], [9.948, 8.137, 13.146], [0.619, 0.941, 11.987], [0.135, 6.029, 14.38], [8.762, 2.454, 17.778], [5.702, 2.583, 15.26], [7.629, 3.734, 15.286], [2.25, 2.54, 13.285], [3.99, 6.457, 15.648], [8.243, 9.09, 14.962], [2.116, 2.594, 10.56], [4.174, 6.699, 13.668], [7.097, 6.291, 17.616], [2.174, 3.224, 18.572], [6.575, 9.57, 15.649], [7.988, 6.634, 11.598]]}, "run_times": ["melt and quench of 2 cells with the learned potential PET-MAD, 64 runs (160 atoms): 1,976 to 4,891 s each on 4 vCPUs (AMD EPYC, Intel Xeon).", "r²SCAN relaxation, 128 runs (160 atoms): 357 to 4,882 s each on 16 vCPUs (AMD EPYC, Intel Xeon).", "HSE06 single point, 4 runs (160 atoms): 571 to 777 s each on 16 vCPUs (AMD EPYC)."]}